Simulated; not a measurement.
{"pair": "Ag–Cs", "atomic_numbers": [47, 55], "series": ["Short-range repulsion between Ag and another atom", "Short-range repulsion between Cs and another atom"], "about": "The energy of two neutral atoms as they're pushed together, over that of the separate atoms in the same method. It sets how an ion scatters and slows in plasma etching, sputtering and implantation. Each value is that of the lowest electronic state found with the nuclei at rest. A real collision can be too fast to stay in that state, and can eject electrons, and in a solid the neighbours change the last few eV.", "method": "All-electron calculations in PySCF, spin-unrestricted, with scalar relativity (spin-free X2C), Gaussian nuclei, density fitting and no spin–orbit coupling. The basis is Dyall's uncontracted all-electron triple-zeta one, to which we added even-tempered diffuse functions, and d and f functions in its gaps. It has no counterpoise correction. Of the functionals, r²SCAN is the main one, and only ωB97M-V has a term for dispersion.", "search": "At each distance r²SCAN searched the spins and the numbers of filled σ, π, δ and φ orbitals, in the like double-zeta basis, with real orbitals and the symmetry C2v. It moved one electron at a time, tried the neighbouring distances' configurations and orbitals, and tried opposite spins on the two atoms. The other methods ranked up to twelve of its configurations within 2 eV of its lowest, in that basis. Its own lowest few and each of theirs were then run in the triple-zeta basis, where each method gives its lowest. They all start from r²SCAN's orbitals, so they can miss a state that it puts higher or lacks, as where Hartree–Fock would part the two spins further, or slide into another of the same symmetry. No solution's stability was tested, so one may be a saddle point, and too high. For each free atom, up to eight within 2 eV were run in every method. A d-block atom was also run from every high-spin filling of its s and d orbitals, and of their hybrids. Under about 100 eV, Hartree–Fock then made a like search of its own for the pair, and gives the lower of its two results. MP2 and CCSD(T) weren't run on that search's states.", "correlated_methods": "CCSD(T) is unrestricted MP2 in the triple-zeta basis, plus the difference between CCSD(T) and MP2 in the double-zeta one, without its highest empty orbitals. For the pair it's the lowest over the configurations that are lowest in r²SCAN, ωB97M-V or MP2. A run with an amplitude over 0.6 has broken down, and isn't counted, for the pair or for an atom. CCSD(T) also needs the same Hartree–Fock determinant in both bases. So under 100 eV it isn't given where a jump in the difference between their MP2 correlation energies suggests otherwise, as at about 0.2% of points. MP2 and CCSD(T) correlate the outer 20 of the 102 electrons, and are given only at distances where a gap still lies between those and the rest. In MP2 tests of four heavy pairs that freeze shallow shells, that raised the repulsion by up to 4% at 20 to 110 eV, and by up to 16% at a few eV.", "formulas": "ZBL, Kr–C and Molière aren't calculations of this pair. They're the general screened Coulomb formulas that simulators of sputtering and implantation use, with the last two on Firsov's screening length, as in SDTrimSP's manual (Mutzke et al., report IPP 2019-02).", "numerical_checks": "A sample of 89 pairs was searched again, about twice as widely. Atoms with open d shells are the hardest to search, and there is one such atom in 39 of those pairs, and two in 14. Of the sample's 1845 distances, the second search was over 0.05 eV lower at 5 (at worst by 0.08 eV, for Mg–La at 2.2 Å, or 4% of its energy of 2.11 eV), and the first at 4 (at worst by 0.12 eV, for Br–Zr at 2 Å, or 7.1% of its energy of -1.67 eV). At 24 test geometries of 12 pairs, a much finer grid, exact integrals on the same density, and dropping fewer nearly dependent functions each moved r²SCAN's repulsion by at most 0.004 eV, and at most 0.7%.", "lab_check": "This sort of pair hasn't been checked against measurements, which we have only for pairs of noble gases. Pairs of noble gases missed our check against 26 curves of 14 pairs, which were fitted to the scattering of fast beams between 1954 and 1974, and mostly come from one review (Leonas, Sov. Phys. Usp. 15, 266 (1973)). At the middles of those curves, from 0.4 to 78 eV, r²SCAN's closest approach is off by a mean 5.4% (the mark was 5%, the signed mean is +3.7% and the worst 13%), CCSD(T)'s by 5.4% and the ZBL formula's by 9.7%. In its changes between pairs, of a mean 0.61 Å, r²SCAN is off by 21% (the mark was a third), with the right sign in 219 of the 222 over 0.1 Å.", "free_atoms_in_r²SCAN": {"Ag": {"spin": 1, "highest_filled_level_eV": -4.94}, "Cs": {"spin": 1, "highest_filled_level_eV": -2.32}}, "energies_eV": [{"distance_Å": 0.35, "r²SCAN": 9400.6, "LDA": 9374.8, "PBE0": 9395.1, "ωB97M-V": 9400.5, "Hartree–Fock": 9415.7, "ZBL": 9843.3, "Kr–C": 9058.7, "Molière": 10256.5}, {"distance_Å": 0.4, "r²SCAN": 6548.0, "LDA": 6527.2, "PBE0": 6544.8, "ωB97M-V": 6549.2, "Hartree–Fock": 6564.0, "ZBL": 6784.4, "Kr–C": 6198.4, "Molière": 7339.8}, {"distance_Å": 0.45, "r²SCAN": 4742.2, "LDA": 4723.3, "PBE0": 4740.1, "ωB97M-V": 4744.0, "Hartree–Fock": 4761.7, "MP2": 4756.1, "CCSD(T)": 4757.2, "ZBL": 4808.2, "Kr–C": 4355.3, "Molière": 5364.8}, {"distance_Å": 0.5, "r²SCAN": 3511.5, "LDA": 3493.9, "PBE0": 3509.8, "ωB97M-V": 3513.5, "Hartree–Fock": 3532.9, "MP2": 3524.9, "CCSD(T)": 3526.4, "ZBL": 3485.5, "Kr–C": 3128.2, "Molière": 3982.7}, {"distance_Å": 0.6, "r²SCAN": 1980.2, "LDA": 1966.5, "PBE0": 1979.5, "ωB97M-V": 1982.9, "Hartree–Fock": 2000.8, "MP2": 1992.0, "CCSD(T)": 1993.4, "ZBL": 1930.4, "Kr–C": 1700.7, "Molière": 2268.6}, {"distance_Å": 0.7, "r²SCAN": 1155.4, "LDA": 1145.1, "PBE0": 1155.5, "ωB97M-V": 1158.2, "Hartree–Fock": 1172.3, "MP2": 1163.9, "CCSD(T)": 1165.7, "ZBL": 1127.0, "Kr–C": 975.0, "Molière": 1332.5}, {"distance_Å": 0.8, "r²SCAN": 719.3, "LDA": 710.9, "PBE0": 719.8, "ωB97M-V": 722.0, "Hartree–Fock": 734.0, "MP2": 726.5, "CCSD(T)": 728.4, "ZBL": 684.2, "Kr–C": 580.8, "Molière": 799.6}, {"distance_Å": 0.9, "r²SCAN": 457.1, "LDA": 450.1, "PBE0": 457.3, "ωB97M-V": 459.1, "Hartree–Fock": 469.7, "MP2": 462.4, "CCSD(T)": 463.8, "ZBL": 428.6, "Kr–C": 355.8, "Molière": 487.6}, {"distance_Å": 1.0, "r²SCAN": 287.8, "LDA": 282.7, "PBE0": 288.0, "ωB97M-V": 289.2, "Hartree–Fock": 297.1, "MP2": 291.2, "CCSD(T)": 292.3, "ZBL": 275.5, "Kr–C": 222.5, "Molière": 301.1}, {"distance_Å": 1.1, "r²SCAN": 182.3, "LDA": 178.4, "PBE0": 182.4, "ωB97M-V": 183.2, "Hartree–Fock": 189.0, "MP2": 184.3, "CCSD(T)": 185.1, "ZBL": 181.1, "Kr–C": 141.3, "Molière": 187.8}, {"distance_Å": 1.2, "r²SCAN": 116.9, "LDA": 113.9, "PBE0": 117.1, "ωB97M-V": 117.6, "Hartree–Fock": 122.1, "MP2": 118.0, "CCSD(T)": 118.7, "ZBL": 121.6, "Kr–C": 90.77, "Molière": 118.1}, {"distance_Å": 1.3, "r²SCAN": 76.12, "LDA": 73.66, "PBE0": 76.34, "ωB97M-V": 76.69, "Hartree–Fock": 80.42, "MP2": 76.66, "CCSD(T)": 77.3, "ZBL": 83.09, "Kr–C": 58.86, "Molière": 74.79}, {"distance_Å": 1.4, "r²SCAN": 50.13, "LDA": 48.06, "PBE0": 50.37, "ωB97M-V": 50.62, "Hartree–Fock": 53.9, "MP2": 50.35, "CCSD(T)": 50.95, "ZBL": 57.76, "Kr–C": 38.45, "Molière": 47.64}, {"distance_Å": 1.5, "r²SCAN": 33.21, "LDA": 31.42, "PBE0": 33.47, "ωB97M-V": 33.65, "Hartree–Fock": 36.66, "MP2": 33.25, "CCSD(T)": 33.82, "ZBL": 40.77, "Kr–C": 25.27, "Molière": 30.51}, {"distance_Å": 1.6, "r²SCAN": 22.01, "LDA": 20.42, "PBE0": 22.28, "ωB97M-V": 22.42, "Hartree–Fock": 25.24, "MP2": 21.96, "CCSD(T)": 22.5, "ZBL": 29.18, "Kr–C": 16.69, "Molière": 19.62}, {"distance_Å": 1.8, "r²SCAN": 9.463, "LDA": 8.169, "PBE0": 9.761, "ωB97M-V": 9.847, "Hartree–Fock": 12.38, "MP2": 9.398, "CCSD(T)": 9.837, "ZBL": 15.49, "Kr–C": 7.373, "Molière": 8.211}, {"distance_Å": 2.0, "r²SCAN": 3.714, "LDA": 2.638, "PBE0": 4.025, "ωB97M-V": 4.079, "Hartree–Fock": 6.357, "MP2": 3.721, "CCSD(T)": 4.038, "ZBL": 8.548, "Kr–C": 3.299, "Molière": 3.478}, {"distance_Å": 2.2, "r²SCAN": 0.999, "LDA": 0.09, "PBE0": 1.303, "ωB97M-V": 1.326, "Hartree–Fock": 3.382, "MP2": 1.067, "CCSD(T)": 1.279, "ZBL": 4.861, "Kr–C": 1.492, "Molière": 1.488}, {"distance_Å": 2.4, "r²SCAN": -0.351, "LDA": -1.125, "PBE0": -0.067, "ωB97M-V": -0.078, "Hartree–Fock": 1.793, "MP2": -0.263, "CCSD(T)": -0.12, "ZBL": 2.827, "Kr–C": 0.68, "Molière": 0.642}, {"distance_Å": 2.6, "r²SCAN": -1.053, "LDA": -1.718, "PBE0": -0.797, "ωB97M-V": -0.844, "Hartree–Fock": 0.873, "MP2": -0.975, "CCSD(T)": -0.874, "ZBL": 1.672, "Kr–C": 0.312, "Molière": 0.279}], "closest_approach": {"about": "The turning point of a head-on collision with that energy in the centre-of-mass frame, by interpolating each method's energies.", "values": [{"energy_eV": 1, "distance_Å": {"r²SCAN": 2.2, "LDA": 2.11, "PBE0": 2.234, "ωB97M-V": 2.236, "Hartree–Fock": 2.564, "MP2": 2.207, "CCSD(T)": 2.231, "ZBL": 2.801, "Kr–C": 2.302, "Molière": 2.294}, "formulas'_errors_in_%_of_r²SCAN's_distance": {"ZBL": 27.3, "Kr–C": 4.6, "Molière": 4.3}, "of_the_methods_but_Hartree–Fock": {"spread_in_%_of_r²SCAN's_distance": 5.7, "against_ZBL": "all stop the atoms closer together"}}, {"energy_eV": 3, "distance_Å": {"r²SCAN": 2.04, "LDA": 1.981, "PBE0": 2.06, "ωB97M-V": 2.063, "Hartree–Fock": 2.238, "MP2": 2.042, "CCSD(T)": 2.06, "ZBL": 2.378, "Kr–C": 2.024, "Molière": 2.035}, "formulas'_errors_in_%_of_r²SCAN's_distance": {"ZBL": 16.5, "Kr–C": -0.8, "Molière": -0.3}, "of_the_methods_but_Hartree–Fock": {"spread_in_%_of_r²SCAN's_distance": 4.0, "against_ZBL": "all stop the atoms closer together"}}, {"energy_eV": 10, "distance_Å": {"r²SCAN": 1.787, "LDA": 1.758, "PBE0": 1.794, "ωB97M-V": 1.796, "Hartree–Fock": 1.863, "MP2": 1.786, "CCSD(T)": 1.796, "ZBL": 1.946, "Kr–C": 1.725, "Molière": 1.754}, "formulas'_errors_in_%_of_r²SCAN's_distance": {"ZBL": 8.9, "Kr–C": -3.5, "Molière": -1.8}, "of_the_methods_but_Hartree–Fock": {"spread_in_%_of_r²SCAN's_distance": 2.2, "against_ZBL": "all stop the atoms closer together"}}, {"energy_eV": 30, "distance_Å": {"r²SCAN": 1.525, "LDA": 1.511, "PBE0": 1.527, "ωB97M-V": 1.528, "Hartree–Fock": 1.553, "MP2": 1.525, "CCSD(T)": 1.529, "ZBL": 1.592, "Kr–C": 1.459, "Molière": 1.504}, "formulas'_errors_in_%_of_r²SCAN's_distance": {"ZBL": 4.4, "Kr–C": -4.3, "Molière": -1.4}, "of_the_methods_but_Hartree–Fock": {"spread_in_%_of_r²SCAN's_distance": 1.2, "against_ZBL": "all stop the atoms closer together"}}, {"energy_eV": 100, "distance_Å": {"r²SCAN": 1.236, "LDA": 1.23, "PBE0": 1.237, "ωB97M-V": 1.238, "Hartree–Fock": 1.247, "MP2": 1.238, "CCSD(T)": 1.24, "ZBL": 1.251, "Kr–C": 1.178, "Molière": 1.236}, "formulas'_errors_in_%_of_r²SCAN's_distance": {"ZBL": 1.2, "Kr–C": -4.7, "Molière": 0.0}, "of_the_methods_but_Hartree–Fock": {"spread_in_%_of_r²SCAN's_distance": 0.8, "against_ZBL": "all stop the atoms closer together"}}, {"energy_eV": 300, "distance_Å": {"r²SCAN": 0.991, "LDA": 0.987, "PBE0": 0.991, "ωB97M-V": 0.992, "Hartree–Fock": 0.998, "MP2": 0.993, "CCSD(T)": 0.994, "ZBL": 0.98, "Kr–C": 0.936, "Molière": 1.001}, "formulas'_errors_in_%_of_r²SCAN's_distance": {"ZBL": -1.1, "Kr–C": -5.6, "Molière": 1.0}, "of_the_methods_but_Hartree–Fock": {"spread_in_%_of_r²SCAN's_distance": 0.7, "against_ZBL": "all stop the atoms farther apart"}}, {"energy_eV": 1000, "distance_Å": {"r²SCAN": 0.729, "LDA": 0.727, "PBE0": 0.73, "ωB97M-V": 0.73, "Hartree–Fock": 0.733, "MP2": 0.731, "CCSD(T)": 0.732, "ZBL": 0.723, "Kr–C": 0.695, "Molière": 0.756}, "formulas'_errors_in_%_of_r²SCAN's_distance": {"ZBL": -0.8, "Kr–C": -4.7, "Molière": 3.6}, "of_the_methods_but_Hartree–Fock": {"spread_in_%_of_r²SCAN's_distance": 0.6, "against_ZBL": "all stop the atoms farther apart"}}, {"energy_eV": 3000, "distance_Å": {"r²SCAN": 0.527, "LDA": 0.526, "PBE0": 0.527, "ωB97M-V": 0.527, "Hartree–Fock": 0.528, "MP2": 0.527, "CCSD(T)": 0.528, "ZBL": 0.524, "Kr–C": 0.507, "Molière": 0.55}, "formulas'_errors_in_%_of_r²SCAN's_distance": {"ZBL": -0.4, "Kr–C": -3.8, "Molière": 4.3}, "of_the_methods_but_Hartree–Fock": {"spread_in_%_of_r²SCAN's_distance": 0.3, "against_ZBL": "all stop the atoms farther apart"}}]}, "momentum_transfer_cross_section": {"about": "The classical scattering integral of 1 − cos θ over the impact area, at that energy in the centre-of-mass frame, by our own quadrature. A calculated curve counts only where it's positive, so the pair's attraction is left out. The nuclear stopping is the energy that the moving atom loses to one at rest, integrated over the impact area, and so is that area times half its loss in a head-on collision. It's for the elements' mean masses, and leaves out electronic stopping.", "values": [{"energy_eV": 100, "area_Å²": {"r²SCAN": 5.47, "LDA": 5.41, "PBE0": 5.47, "ωB97M-V": 5.48, "MP2": 5.48, "CCSD(T)": 5.5, "ZBL": 5.67, "Kr–C": 4.96, "Molière": 5.39}, "formulas'_errors_in_%_of_r²SCAN's_area": {"ZBL": 3.6, "Kr–C": -9.3, "Molière": -1.4}, "nuclear_stopping": {"Ag on Cs": {"energy_in_the_laboratory_eV": 181, "eV_Å²": {"r²SCAN": 490.0, "ZBL": 508.0}}, "Cs on Ag": {"energy_in_the_laboratory_eV": 223, "eV_Å²": {"r²SCAN": 604.0, "ZBL": 626.0}}}}, {"energy_eV": 300, "area_Å²": {"r²SCAN": 3.58, "LDA": 3.56, "PBE0": 3.58, "ωB97M-V": 3.59, "MP2": 3.6, "CCSD(T)": 3.6, "ZBL": 3.55, "Kr–C": 3.22, "Molière": 3.63}, "formulas'_errors_in_%_of_r²SCAN's_area": {"ZBL": -1.0, "Kr–C": -10.2, "Molière": 1.2}, "nuclear_stopping": {"Ag on Cs": {"energy_in_the_laboratory_eV": 543, "eV_Å²": {"r²SCAN": 963.0, "ZBL": 954.0}}, "Cs on Ag": {"energy_in_the_laboratory_eV": 670, "eV_Å²": {"r²SCAN": 1190.0, "ZBL": 1180.0}}}}, {"energy_eV": 1000, "area_Å²": {"r²SCAN": 2.06, "LDA": 2.04, "PBE0": 2.06, "ωB97M-V": 2.06, "MP2": 2.07, "CCSD(T)": 2.07, "ZBL": 1.99, "Kr–C": 1.84, "Molière": 2.15}, "formulas'_errors_in_%_of_r²SCAN's_area": {"ZBL": -3.0, "Kr–C": -10.6, "Molière": 4.7}, "nuclear_stopping": {"Ag on Cs": {"energy_in_the_laboratory_eV": 1812, "eV_Å²": {"r²SCAN": 1840.0, "ZBL": 1790.0}}, "Cs on Ag": {"energy_in_the_laboratory_eV": 2232, "eV_Å²": {"r²SCAN": 2270.0, "ZBL": 2200.0}}}}, {"energy_eV": 3000, "area_Å²": {"r²SCAN": 1.11, "LDA": 1.1, "PBE0": 1.11, "ωB97M-V": 1.11, "MP2": 1.11, "CCSD(T)": 1.11, "ZBL": 1.09, "Kr–C": 1.01, "Molière": 1.2}, "formulas'_errors_in_%_of_r²SCAN's_area": {"ZBL": -1.7, "Kr–C": -8.5, "Molière": 8.5}, "nuclear_stopping": {"Ag on Cs": {"energy_in_the_laboratory_eV": 5435, "eV_Å²": {"r²SCAN": 2980.0, "ZBL": 2930.0}}, "Cs on Ag": {"energy_in_the_laboratory_eV": 6696, "eV_Å²": {"r²SCAN": 3670.0, "ZBL": 3610.0}}}}]}, "electronic_states": {"about": "In r²SCAN. The screening is the energy as a share of the bare nuclei's repulsion. The spin is the excess of electrons with one spin over those with the other, or 2S. Where S² is well over S(S + 1), the determinant mixes several spin states, and its spin needn't be the true ground state's. Other methods' spins are given where their lowest configuration's differs. A dipole is positive if the second atom's end is. The next configuration's energy is over the lowest's, and is given only where one that was run lies within 1 eV. It has to differ in its numbers of σ, π, δ or φ electrons, or of doubly filled orbitals.", "values": [{"distance_Å": 0.35, "screening": 0.0884, "electrons": "38 σ, 40 π, 20 δ, 4 φ", "spin": 0, "S²": 0.0, "highest_filled_level_eV": -5.7, "dipole_D": 0.35, "starts_tried": 4}, {"distance_Å": 0.4, "screening": 0.0704, "electrons": "38 σ, 40 π, 20 δ, 4 φ", "spin": 0, "S²": 0.0, "highest_filled_level_eV": -5.46, "dipole_D": 0.93, "starts_tried": 5}, {"distance_Å": 0.45, "screening": 0.0573, "electrons": "38 σ, 40 π, 20 δ, 4 φ", "spin": 0, "S²": 0.0, "highest_filled_level_eV": -4.58, "dipole_D": 2.77, "starts_tried": 9}, {"distance_Å": 0.5, "screening": 0.0472, "electrons": "38 σ, 40 π, 20 δ, 4 φ", "spin": 0, "S²": 0.0, "highest_filled_level_eV": -4.29, "dipole_D": 3.94, "spin_in_other_methods": {"Hartree–Fock": 2}, "next_configuration_eV": 0.16, "starts_tried": 18}, {"distance_Å": 0.6, "screening": 0.0319, "electrons": "38 σ, 42 π, 20 δ, 2 φ", "spin": 2, "S²": 3.01, "highest_filled_level_eV": -4.39, "dipole_D": -1.79, "spin_in_other_methods": {"LDA": 4, "PBE0": 4, "ωB97M-V": 4, "Hartree–Fock": 4, "MP2": 4, "CCSD(T)": 4}, "starts_tried": 27}, {"distance_Å": 0.7, "screening": 0.0217, "electrons": "39 σ, 45 π, 18 δ", "spin": 4, "S²": 6.01, "highest_filled_level_eV": -3.76, "dipole_D": 1.71, "spin_in_other_methods": {"LDA": 2, "MP2": 2}, "next_configuration_eV": 0.12, "starts_tried": 29}, {"distance_Å": 0.8, "screening": 0.0155, "electrons": "40 σ, 45 π, 17 δ", "spin": 2, "S²": 2.06, "highest_filled_level_eV": -2.74, "dipole_D": 0.12, "spin_in_other_methods": {"Hartree–Fock": 4}, "next_configuration_eV": 0.15, "starts_tried": 25}, {"distance_Å": 0.9, "screening": 0.0111, "electrons": "42 σ, 44 π, 16 δ", "spin": 0, "S²": 0.0, "highest_filled_level_eV": -2.76, "dipole_D": -1.09, "spin_in_other_methods": {"Hartree–Fock": 2}, "next_configuration_eV": 0.55, "starts_tried": 15}, {"distance_Å": 1.0, "screening": 0.00773, "electrons": "42 σ, 44 π, 16 δ", "spin": 0, "S²": 0.0, "highest_filled_level_eV": -3.07, "dipole_D": 2.23, "starts_tried": 13}, {"distance_Å": 1.1, "screening": 0.00539, "electrons": "42 σ, 44 π, 16 δ", "spin": 0, "S²": 0.0, "highest_filled_level_eV": -3.22, "dipole_D": 3.91, "starts_tried": 8}, {"distance_Å": 1.2, "screening": 0.00377, "electrons": "42 σ, 44 π, 16 δ", "spin": 0, "S²": 0.0, "highest_filled_level_eV": -3.23, "dipole_D": 4.85, "starts_tried": 8}, {"distance_Å": 1.3, "screening": 0.00266, "electrons": "42 σ, 44 π, 16 δ", "spin": 0, "S²": 0.0, "highest_filled_level_eV": -3.19, "dipole_D": 5.42, "starts_tried": 8}, {"distance_Å": 1.4, "screening": 0.00189, "electrons": "42 σ, 44 π, 16 δ", "spin": 0, "S²": 0.0, "highest_filled_level_eV": -3.15, "dipole_D": 5.82, "starts_tried": 8}, {"distance_Å": 1.5, "screening": 0.00134, "electrons": "42 σ, 44 π, 16 δ", "spin": 0, "S²": 0.0, "highest_filled_level_eV": -3.12, "dipole_D": 6.12, "next_configuration_eV": 0.99, "starts_tried": 8}, {"distance_Å": 1.6, "screening": 0.000946, "electrons": "42 σ, 44 π, 16 δ", "spin": 0, "S²": 0.0, "highest_filled_level_eV": -3.1, "dipole_D": 6.34, "next_configuration_eV": 0.99, "starts_tried": 8}, {"distance_Å": 1.8, "screening": 0.000458, "electrons": "42 σ, 44 π, 16 δ", "spin": 0, "S²": 0.0, "highest_filled_level_eV": -3.12, "dipole_D": 6.61, "starts_tried": 8}, {"distance_Å": 2.0, "screening": 0.0002, "electrons": "42 σ, 44 π, 16 δ", "spin": 0, "S²": 0.0, "highest_filled_level_eV": -3.19, "dipole_D": 6.79, "starts_tried": 8}, {"distance_Å": 2.2, "screening": 5.9e-05, "electrons": "42 σ, 44 π, 16 δ", "spin": 0, "S²": 0.0, "highest_filled_level_eV": -3.26, "dipole_D": 7.01, "starts_tried": 8}, {"distance_Å": 2.4, "screening": -2.26e-05, "electrons": "42 σ, 44 π, 16 δ", "spin": 0, "S²": 0.0, "highest_filled_level_eV": -3.3, "dipole_D": 7.32, "starts_tried": 8}, {"distance_Å": 2.6, "screening": -7.36e-05, "electrons": "42 σ, 44 π, 16 δ", "spin": 0, "S²": 0.0, "highest_filled_level_eV": -3.3, "dipole_D": 7.73, "starts_tried": 8}]}, "convergence_with_the_basis": [{"distance_Å": 0.5, "r²SCAN_eV": {"double_zeta": 3562.5, "triple_zeta": 3511.5, "quadruple_zeta": 3486.5}, "triple_over_quadruple_in_%": 0.7}, {"distance_Å": 1.0, "r²SCAN_eV": {"double_zeta": 294.3, "triple_zeta": 287.8, "quadruple_zeta": 286.7}, "triple_over_quadruple_in_%": 0.4}, {"distance_Å": 1.5, "r²SCAN_eV": {"double_zeta": 33.97, "triple_zeta": 33.21, "quadruple_zeta": 32.95}, "triple_over_quadruple_in_%": 0.8}, {"distance_Å": 2.0, "r²SCAN_eV": {"double_zeta": 3.82, "triple_zeta": 3.714, "quadruple_zeta": 3.657}, "triple_over_quadruple_in_%": 1.6}], "against_VASP": {"about": "How close VASP's PAW files can come. These are other runs than those above: r²SCAN without spin and with Fermi smearing of 0.3 eV, for the pair and its atoms, so that both codes treat spin and occupations alike. The values are free energies. VASP had its PBE-made files, a cubic box of 11 Å and the stated cutoff. Its error is against PySCF with all electrons, and includes those of its frozen cores, its overlapping spheres, its cutoff and its box, and that of PySCF's basis. The box's reached 3.5% in tests with Cs, at 3 eV. VASP's error is given as a percentage only where the all-electron repulsion is over 3 eV. A null is a run that didn't converge or finish, as VASP's may not where its spheres overlap far.", "values": [{"distance_Å": 1.1, "all_electrons_eV": 182.4, "VASP_eV": {"Ag and Cs_sv at 400 eV": 180.3, "Ag_pv and Cs_sv at 400 eV": 210.4, "Ag_sv_GW and Cs_sv_GW at 900 eV": 212.7}, "error_in_%": {"Ag and Cs_sv at 400 eV": -1.2, "Ag_pv and Cs_sv at 400 eV": 15.3, "Ag_sv_GW and Cs_sv_GW at 900 eV": 16.6}}, {"distance_Å": 1.2, "all_electrons_eV": 117.1, "VASP_eV": {"Ag and Cs_sv at 400 eV": 126.1, "Ag_pv and Cs_sv at 400 eV": 140.6, "Ag_sv_GW and Cs_sv_GW at 900 eV": 150.3}, "error_in_%": {"Ag and Cs_sv at 400 eV": 7.7, "Ag_pv and Cs_sv at 400 eV": 20.1, "Ag_sv_GW and Cs_sv_GW at 900 eV": 28.3}}, {"distance_Å": 1.3, "all_electrons_eV": 76.29, "VASP_eV": {"Ag and Cs_sv at 400 eV": 87.16, "Ag_pv and Cs_sv at 400 eV": 93.22, "Ag_sv_GW and Cs_sv_GW at 900 eV": 104.3}, "error_in_%": {"Ag and Cs_sv at 400 eV": 14.3, "Ag_pv and Cs_sv at 400 eV": 22.2, "Ag_sv_GW and Cs_sv_GW at 900 eV": 36.7}}, {"distance_Å": 1.4, "all_electrons_eV": 50.29, "VASP_eV": {"Ag and Cs_sv at 400 eV": 59.3, "Ag_pv and Cs_sv at 400 eV": 61.26, "Ag_sv_GW and Cs_sv_GW at 900 eV": 69.34}, "error_in_%": {"Ag and Cs_sv at 400 eV": 17.9, "Ag_pv and Cs_sv at 400 eV": 21.8, "Ag_sv_GW and Cs_sv_GW at 900 eV": 37.9}}, {"distance_Å": 1.5, "all_electrons_eV": 33.37, "VASP_eV": {"Ag and Cs_sv at 400 eV": 39.73, "Ag_pv and Cs_sv at 400 eV": 40.0, "Ag_sv_GW and Cs_sv_GW at 900 eV": 44.09}, "error_in_%": {"Ag and Cs_sv at 400 eV": 19.1, "Ag_pv and Cs_sv at 400 eV": 19.9, "Ag_sv_GW and Cs_sv_GW at 900 eV": 32.1}}, {"distance_Å": 1.6, "all_electrons_eV": 22.17, "VASP_eV": {"Ag and Cs_sv at 400 eV": 26.31, "Ag_pv and Cs_sv at 400 eV": 26.08, "Ag_sv_GW and Cs_sv_GW at 900 eV": 27.34}, "error_in_%": {"Ag and Cs_sv at 400 eV": 18.7, "Ag_pv and Cs_sv at 400 eV": 17.7, "Ag_sv_GW and Cs_sv_GW at 900 eV": 23.3}}, {"distance_Å": 1.8, "all_electrons_eV": 9.628, "VASP_eV": {"Ag and Cs_sv at 400 eV": 11.29, "Ag_pv and Cs_sv at 400 eV": 11.15, "Ag_sv_GW and Cs_sv_GW at 900 eV": 10.57}, "error_in_%": {"Ag and Cs_sv at 400 eV": 17.2, "Ag_pv and Cs_sv at 400 eV": 15.8, "Ag_sv_GW and Cs_sv_GW at 900 eV": 9.8}}, {"distance_Å": 2.0, "all_electrons_eV": 3.894, "VASP_eV": {"Ag and Cs_sv at 400 eV": 4.62, "Ag_pv and Cs_sv at 400 eV": 4.606, "Ag_sv_GW and Cs_sv_GW at 900 eV": 4.18}, "error_in_%": {"Ag and Cs_sv at 400 eV": 18.7, "Ag_pv and Cs_sv at 400 eV": 18.3, "Ag_sv_GW and Cs_sv_GW at 900 eV": 7.4}}, {"distance_Å": 2.2, "all_electrons_eV": 1.19, "VASP_eV": {"Ag and Cs_sv at 400 eV": 1.543, "Ag_pv and Cs_sv at 400 eV": 1.547, "Ag_sv_GW and Cs_sv_GW at 900 eV": 1.313}}, {"distance_Å": 2.4, "all_electrons_eV": -0.154, "VASP_eV": {"Ag and Cs_sv at 400 eV": 0.041, "Ag_pv and Cs_sv at 400 eV": 0.046, "Ag_sv_GW and Cs_sv_GW at 900 eV": -0.069}}]}, "run_times": ["a free atom's levels in PySCF, in r²SCAN and then Hartree–Fock, to choose its frozen core, 2 runs (1 atoms): 4 to 6 s each on 16 vCPUs (AMD EPYC).", "all-electron runs of a free atom in PySCF: a search of its configurations in r²SCAN, and then LDA, PBE0, ωB97M-V, Hartree–Fock, MP2 and CCSD(T), 2 runs (1 atoms): 29 to 43 s each on 16 vCPUs (AMD EPYC).", "all-electron runs of the pair at each distance in PySCF: a search of its configurations in r²SCAN, and then LDA, PBE0, ωB97M-V, Hartree–Fock, MP2 and CCSD(T) (2 atoms): 5,216 s on 32 vCPUs (Intel Xeon).", "a search of the pair's configurations, in all-electron Hartree–Fock in PySCF (2 atoms): 993 s on 32 vCPUs (AMD EPYC).", "all-electron runs of a free atom in PySCF, from each high-spin filling of its s and d orbitals: r²SCAN, LDA, PBE0, ωB97M-V, Hartree–Fock, MP2 and CCSD(T) (1 atoms): 32 s on 16 vCPUs (Intel Xeon).", "all-electron r²SCAN single points without spin in PySCF, of the pair and its atoms (2 atoms): 237 s on 16 vCPUs (Intel Xeon)."]}